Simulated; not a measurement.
{"formula": "LaRh5P2", "space_group": "Immm", "property": "electric field gradients and quadrupole couplings", "method": {"name": "r²SCAN", "program": "dft", "known_error": "In our tests on 74 crystals, 83 quadrupole couplings of various elements lay typically 10% from the measured ones, and within 25% four times in five, though small ones can be far off."}, "notes": ["The gradients are for atoms at rest. Vzz is the tensor's principal value of largest size. A coupling is the size of eQVzz/h, for the isotope's tabulated quadrupole moment Q (Stone, IAEA, INDC(NDS)-0833, 2021). A site's number counts its element's sites in the structure's order."], "caution": "Some of these results are doubtful; see the notes after them.", "values": {"sites": {"La": {"Vzz_1e21_V_per_m2": 3.83, "asymmetry": 0.62, "Vzz_axis": "along c", "isotope": "139La", "quadrupole_coupling_size_MHz": 19.1, "highest_NQR_line_MHz": 3.92}, "Rh1": {"Vzz_1e21_V_per_m2": 4.52, "asymmetry": 0.44}, "Rh2": {"Vzz_1e21_V_per_m2": -2.19, "asymmetry": 0.49}, "P": {"Vzz_1e21_V_per_m2": 5.04, "asymmetry": 0.18}}}, "structure": {"cell": {"a": 3.934, "b": 6.731, "c": 9.495}, "sites": [["La", "2a", 0, 0, 0], ["Rh", "2d", 0.5, 0, 0.5], ["Rh", "8l", 0, 0.1999, 0.3482], ["P", "4j", 0.5, 0, 0.2618]], "relaxed_in": "r²SCAN", "starting_structure": "a calculated one from the Alexandria database"}, "ground_state": {"method": "r²SCAN", "program": "dft", "energy_above_hull_meV_per_atom": 1, "magnetic_order": "none"}, "notes_on_the_results": {"notes": ["At Rh1, Rh2 and P, a coarser mesh of k-points may change the gradient by up to a quarter, or by 0.04 × 10²¹ V/m² where it is small."]}, "run_times": {"this_property": ["r²SCAN single point with electric field gradients, 2 runs (8 atoms): 15 s (1,536 k-points) and 18 s (3,600 k-points) on 16 vCPUs (AMD EPYC)."]}}